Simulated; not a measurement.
{"material": "amorphous SiO₂/largely crystalline HfO₂ with an oxide layer of 75% Rb and 25% Ge", "family": "dipole layers between amorphous silica and largely crystalline hafnia", "design": {"dopant": "Rb", "codopant": "Ge", "share": 25}, "added_cations_1e14_per_cm2": {"Ge": 1.81, "Rb": 5.44}, "method": "Learned potentials made this structure. NEP89 quenched the two films, and PET-MAD relaxed them, and then, with every mass set to 25 u, melted the middle of the stack at 5000 K, held it at 3200 K for 4.5 ps, cooled it to 1400 K in 9 ps and then to 100 K, and relaxed it. r²SCAN at 500 eV (PAW, Γ point, dipole correction) then relaxed it for up to 12 steps, towards 0.12 eV/Å. Atoms tagged 0 stayed where the potentials put them, and those tagged 2 moved as one body. The undoped stacks' and crystalline oxides' values were calculated beforehand in the DFT code, with the same PAW files. A threshold shift is the vacuum step of a blank, which is the same stack with a layer of HfO₂, less this stack's.", "check_against_measurements": "This method missed its check: for six elements, differences between mean shifts were 0.32 V off, where 0.25 was allowed and predicting no change gives 0.44. That supports a large change's direction, and not its size. The other quantities are unchecked. No measured shift was compared for Ge. No measured shift was compared for Rb.", "limits": "There is no silicon channel, gate metal or fixed charge, and the layer was put at the interface by hand. The potentials have no explicit long-range electrostatics. PET-MAD's energies favour large dipoles more than r²SCAN's do, so it probably exaggerates differences between layers. The slab's free faces can set its gap. The melt's height is fixed by an assumed volume for each oxide, which the added thickness mostly repeats.", "note": "This is one small glass. Its step scatters from glass to glass by 0.6 to 1.2 V, depending on the layer, so only the mean of many is a prediction. A state's shares are as the DFT code divides it among the atoms, and another division would give other shares.", "zero_of_the_shifts": "The blank only adds HfO₂ to HfO₂, which should shift nothing, yet its vacuum step lies 0.26 ± 0.05 V from that of the stack with no layer, for an unknown cause. So the zero of these shifts is unsure by about that much, and those from the blank were mostly more negative than the measured ones.", "threshold_shift_of_all_cells_V": {"mean": -1.638, "standard_error": 0.102, "cells": 123, "mean_from_the_stack_with_no_layer": -1.373}, "r2SCAN": {"vacuum_step_hafnia_less_silica_eV": -0.21, "slab_gap_eV": 3.775, "highest_filled_state_shares": {"O": 0.94, "Si": 0.04, "Hf": 0.01, "Rb": 0.01, "Ge": 0.0}, "lowest_empty_state_shares": {"O": 0.6, "Si": 0.06, "Hf": 0.17, "Rb": 0.12, "Ge": 0.06}, "threshold_shift_V": -1.172, "largest_force_left_eV_per_angstrom": 0.12, "dopants": {"Ge": {"effective_coordination_number": 3.97, "oxygen_bond_angstrom": 1.747, "share_of_its_oxygens_on_Si": 0.25, "share_of_its_oxygens_on_Hf": 0.75}, "Rb": {"effective_coordination_number": 6.26, "oxygen_bond_angstrom": 2.956, "share_of_its_oxygens_on_Si": 0.59, "share_of_its_oxygens_on_Hf": 0.44}}, "Si_O_Si_bridges": 46, "oxygens_on_one_Si": 5, "O_O_bonds": 0}, "structure_from_the_learned_potentials": {"cell_angstrom": [10.5, 10.5, 29.0], "elements": "O O O O O O O O Si O Si O O O Si O Si O O Si O Si O O Si Si Si O O O Si O O O Si O Si O O O Si O O O O O O O O Si Si Si Si O Si O O O O Si O O Si O Si O Si O O O Si Si Hf O O Hf Hf O O O O Hf O O O O O Hf O Hf O O O O Hf O O Hf O Hf O Hf O O O O O O Hf O O O O Hf Hf Hf O Hf O O Hf O O O Hf O Hf O O O Hf Hf O O Hf O Hf O O O Hf O Hf O O O Rb Ge Rb Rb Rb Rb O O Ge O O O Rb", "tags": "001010101101101100101000000111100101010101101000101000101111001110101011212122221212212111121121211212122211222212112122112122122122112111121211111111111111111", "positions_angstrom": [[5.346, 7.885, 5.393], [6.791, 5.822, 5.794], [7.692, 8.298, 12.011], [0.037, 2.566, 6.609], [9.63, 1.691, 14.121], [3.437, 4.273, 8.028], [9.348, 6.033, 12.444], [1.665, 0.792, 5.641], [3.852, 9.31, 11.16], [7.343, 1.697, 10.175], [1.586, 2.216, 6.403], [7.312, 4.354, 9.924], [9.985, 7.9, 10.61], [2.336, 8.826, 7.14], [8.175, 0.649, 9.294], [1.779, 3.459, 9.852], [7.77, 0.373, 6.242], [4.191, 5.452, 5.77], [7.141, 2.421, 14.607], [1.474, 7.513, 7.616], [5.628, 2.814, 11.648], [8.383, 5.905, 6.063], [7.542, 0.557, 7.838], [5.347, 9.317, 7.59], [9.937, 8.491, 5.853], [5.214, 8.133, 8.704], [2.143, 9.734, 5.779], [0.567, 4.08, 12.009], [5.1, 8.748, 12.027], [4.018, 8.781, 9.623], [0.164, 0.343, 10.58], [5.153, 6.782, 7.789], [8.458, 3.424, 7.929], [0.977, 1.463, 11.419], [2.932, 2.97, 8.843], [3.968, 0.444, 11.427], [5.375, 6.476, 6.192], [5.853, 6.247, 12.158], [8.534, 5.994, 7.689], [2.468, 8.576, 11.661], [9.028, 3.075, 6.431], [9.644, 10.173, 11.71], [9.751, 5.123, 9.872], [8.937, 9.77, 5.943], [1.231, 6.459, 11.372], [9.098, 7.178, 5.317], [3.725, 9.862, 5.338], [1.899, 6.135, 6.836], [9.767, 1.035, 9.409], [8.52, 4.809, 8.799], [6.248, 7.626, 11.56], [2.922, 4.879, 6.597], [5.168, 9.394, 5.961], [10.449, 7.977, 7.308], [8.812, 8.916, 11.039], [0.84, 8.941, 5.074], [6.247, 7.656, 9.874], [1.098, 9.677, 10.013], [8.04, 9.618, 9.803], [1.526, 2.971, 11.383], [6.382, 10.398, 5.528], [2.355, 1.893, 7.79], [1.192, 8.012, 10.57], [4.145, 2.337, 9.657], [7.141, 3.086, 10.993], [8.192, 1.866, 5.734], [4.265, 2.034, 11.249], [2.261, 3.598, 5.806], [1.741, 7.309, 9.172], [8.988, 4.465, 5.579], [10.42, 5.485, 11.357], [8.568, 2.816, 13.829], [3.907, 2.35, 23.5], [10.266, 9.622, 16.61], [2.618, 4.103, 23.87], [7.017, 6.475, 16.61], [1.242, 4.102, 22.401], [0.12, 9.353, 22.104], [7.899, 5.846, 21.91], [7.894, 9.347, 21.909], [3.587, 3.979, 19.258], [3.904, 9.35, 23.501], [8.153, 3.157, 12.245], [5.373, 5.851, 22.103], [5.058, 7.6, 23.922], [10.386, 6.679, 15.196], [2.646, 9.351, 21.918], [6.207, 2.884, 16.281], [9.131, 4.24, 14.467], [2.386, 2.323, 19.674], [8.927, 4.256, 19.441], [7.864, 7.599, 23.862], [0.732, 6.28, 18.16], [4.517, 4.053, 16.54], [1.241, 7.603, 22.402], [2.254, 7.899, 15.886], [2.613, 0.601, 23.872], [2.819, 9.524, 19.858], [1.837, 7.67, 20.325], [3.91, 5.85, 23.498], [3.411, 6.259, 18.18], [6.493, 4.102, 22.395], [1.271, 4.027, 20.271], [10.304, 7.603, 23.926], [5.06, 4.101, 23.923], [2.616, 7.603, 23.874], [6.816, 0.564, 20.207], [5.068, 1.129, 16.544], [9.152, 9.35, 23.493], [2.649, 5.854, 21.917], [0.122, 2.353, 22.104], [5.368, 9.353, 22.105], [5.254, 7.438, 16.186], [9.154, 2.352, 23.494], [7.85, 9.257, 19.673], [3.718, 7.987, 17.211], [5.056, 0.602, 23.925], [5.561, 0.5, 18.376], [7.862, 0.603, 23.858], [10.302, 0.602, 23.922], [0.477, 7.741, 16.786], [6.906, 7.607, 20.311], [7.865, 4.104, 23.871], [7.268, 4.552, 16.463], [6.485, 0.602, 22.393], [7.896, 2.36, 21.91], [0.182, 0.152, 18.315], [0.125, 5.854, 22.109], [10.307, 4.1, 23.924], [9.27, 1.432, 18.799], [1.239, 0.602, 22.4], [9.154, 5.85, 23.496], [6.664, 2.32, 18.168], [8.283, 6.881, 18.057], [6.488, 7.602, 22.392], [1.376, 0.501, 20.229], [1.948, 5.815, 19.613], [6.99, 9.7, 17.939], [3.881, 0.913, 19.578], [2.648, 2.348, 21.918], [7.603, 5.724, 19.716], [5.37, 2.353, 22.105], [7.946, 2.557, 19.771], [4.468, 9.101, 18.717], [1.505, 1.827, 17.984], [9.744, 9.207, 19.336], [7.654, 10.02, 14.978], [4.538, 4.833, 18.104], [10.106, 3.869, 17.064], [0.759, 10.063, 13.933], [2.626, 2.173, 15.503], [3.958, 5.554, 10.431], [7.777, 6.871, 14.796], [6.559, 4.074, 20.338], [9.125, 5.962, 14.176], [5.961, 5.754, 18.408], [3.043, 2.846, 12.047], [1.897, 9.166, 18.121], [3.644, 6.591, 13.765]]}, "structure_after_r2SCAN": {"cell_angstrom": [10.5, 10.5, 29.0], "elements": "O O O O O O O O Si O Si O O O Si O Si O O Si O Si O O Si Si Si O O O Si O O O Si O Si O O O Si O O O O O O O O Si Si Si Si O Si O O O O Si O O Si O Si O Si O O O Si Si Hf O O Hf Hf O O O O Hf O O O O O Hf O Hf O O O O Hf O O Hf O Hf O Hf O O O O O O Hf O O O O Hf Hf Hf O Hf O O Hf O O O Hf O Hf O O O Hf Hf O O Hf O Hf O O O Hf O Hf O O O Rb Ge Rb Rb Rb Rb O O Ge O O O Rb", "tags": "001010101101101100101000000111100101010101101000101000101111001110101011212122221212212111121121211212122211222212112122112122122122112111121211111111111111111", "positions_angstrom": [[5.346, 7.885, 5.393], [6.791, 5.822, 5.794], [7.663, 8.271, 11.996], [0.037, 2.566, 6.609], [9.674, 1.71, 14.076], [3.437, 4.273, 8.028], [9.253, 5.974, 12.343], [1.665, 0.792, 5.641], [3.842, 9.304, 11.149], [7.248, 1.698, 10.131], [1.586, 2.216, 6.403], [7.314, 4.363, 9.918], [9.949, 7.901, 10.573], [2.336, 8.826, 7.14], [8.132, 0.655, 9.306], [1.773, 3.454, 9.844], [7.77, 0.373, 6.242], [4.191, 5.452, 5.77], [7.097, 2.278, 14.5], [1.474, 7.513, 7.616], [5.603, 2.841, 11.643], [8.383, 5.905, 6.063], [7.542, 0.557, 7.838], [5.347, 9.317, 7.59], [9.937, 8.491, 5.853], [5.214, 8.133, 8.704], [2.143, 9.734, 5.779], [0.575, 4.086, 11.999], [5.077, 8.723, 12.016], [4.015, 8.786, 9.61], [0.123, 0.341, 10.587], [5.153, 6.782, 7.789], [8.458, 3.424, 7.929], [0.953, 1.457, 11.406], [2.932, 2.97, 8.843], [3.98, 0.436, 11.415], [5.375, 6.476, 6.192], [5.811, 6.206, 12.137], [8.534, 5.994, 7.689], [2.446, 8.581, 11.622], [9.028, 3.075, 6.431], [9.604, 10.158, 11.702], [9.779, 5.097, 9.831], [8.937, 9.77, 5.943], [1.185, 6.474, 11.373], [9.098, 7.178, 5.317], [3.725, 9.862, 5.338], [1.899, 6.135, 6.836], [9.715, 1.052, 9.437], [8.52, 4.809, 8.799], [6.218, 7.591, 11.565], [2.922, 4.879, 6.597], [5.168, 9.394, 5.961], [10.449, 7.977, 7.308], [8.774, 8.902, 11.027], [0.84, 8.941, 5.074], [6.227, 7.639, 9.876], [1.049, 9.679, 9.998], [7.986, 9.627, 9.814], [1.51, 2.961, 11.37], [6.382, 10.398, 5.528], [2.355, 1.893, 7.79], [1.158, 8.018, 10.558], [4.14, 2.335, 9.655], [7.115, 3.085, 10.97], [8.192, 1.866, 5.734], [4.26, 2.03, 11.247], [2.261, 3.598, 5.806], [1.734, 7.31, 9.17], [8.988, 4.465, 5.579], [10.397, 5.468, 11.33], [8.522, 2.748, 13.783], [3.563, 2.306, 23.262], [9.938, 9.551, 16.412], [2.274, 4.059, 23.632], [6.748, 6.438, 16.375], [0.898, 4.058, 22.162], [-0.224, 9.309, 21.865], [7.555, 5.802, 21.671], [7.55, 9.303, 21.671], [3.208, 4.006, 18.956], [3.56, 9.306, 23.262], [8.162, 3.078, 12.181], [5.029, 5.807, 21.864], [4.714, 7.556, 23.683], [10.265, 6.612, 15.05], [2.302, 9.307, 21.679], [5.916, 2.809, 16.015], [8.983, 4.211, 14.393], [2.051, 2.293, 19.437], [8.576, 4.194, 19.262], [7.52, 7.555, 23.623], [0.486, 6.221, 17.972], [4.192, 3.994, 16.252], [0.897, 7.559, 22.164], [2.017, 7.941, 15.662], [2.269, 0.557, 23.633], [2.492, 9.489, 19.627], [1.585, 7.626, 20.085], [3.566, 5.806, 23.26], [3.146, 6.269, 17.877], [6.149, 4.058, 22.157], [0.956, 3.997, 20.036], [9.96, 7.559, 23.687], [4.716, 4.057, 23.684], [2.272, 7.559, 23.635], [6.457, 0.535, 19.966], [4.75, 1.08, 16.276], [8.808, 9.306, 23.254], [2.306, 5.81, 21.678], [-0.222, 2.309, 21.866], [5.024, 9.309, 21.867], [5.016, 7.448, 15.924], [8.81, 2.308, 23.255], [7.507, 9.223, 19.445], [3.492, 8.004, 16.957], [4.712, 0.558, 23.686], [5.231, 0.484, 18.129], [7.518, 0.559, 23.62], [9.959, 0.558, 23.684], [0.261, 7.722, 16.646], [6.558, 7.567, 20.064], [7.521, 4.06, 23.632], [6.892, 4.526, 16.121], [6.142, 0.558, 22.154], [7.552, 2.316, 21.671], [-0.166, 0.115, 18.1], [-0.219, 5.81, 21.871], [9.963, 4.056, 23.686], [8.904, 1.37, 18.578], [0.895, 0.558, 22.162], [8.81, 5.806, 23.257], [6.343, 2.302, 17.9], [8.001, 6.777, 17.841], [6.144, 7.558, 22.154], [1.047, 0.462, 19.99], [1.723, 5.757, 19.392], [6.66, 9.664, 17.703], [3.552, 0.922, 19.306], [2.304, 2.304, 21.68], [7.262, 5.676, 19.489], [5.026, 2.309, 21.866], [7.585, 2.508, 19.548], [4.155, 9.106, 18.497], [1.154, 1.786, 17.762], [9.404, 9.158, 19.117], [7.455, 9.916, 14.858], [4.215, 4.807, 17.793], [9.826, 3.861, 16.972], [0.698, 9.955, 13.921], [2.147, 2.298, 15.265], [3.929, 5.578, 10.408], [7.645, 6.868, 14.637], [6.192, 4.026, 20.092], [8.986, 5.922, 14.072], [5.664, 5.675, 18.133], [3.023, 2.828, 12.037], [1.57, 9.122, 17.904], [3.442, 6.456, 13.673]]}, "run_times": ["melt and quench of 2 cells with the learned potential PET-MAD, 64 runs (159 atoms): 2,054 to 6,371 s each on 4 vCPUs (AMD EPYC, Intel Xeon).", "r²SCAN relaxation, 125 runs (159 atoms): 105 to 773 s each on 16 vCPUs (AMD EPYC, Intel Xeon).", "HSE06 single point, 4 runs (159 atoms): 440 to 1,208 s each on 16 vCPUs (AMD EPYC, Intel Xeon)."]}